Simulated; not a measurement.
{"formula": "GaAl2P3", "space_group": "Cc", "property": "point defect", "of": {"defect": "P vacancy", "site": ["P", "4a", 0.3749, 0.4168, 0.1252]}, "method": {"name": "DD-RSH-CAM supercell at one k-point, with the atoms held where r²SCAN left them after a search in PBEsol, and corrected for its size", "program": "VASP 6.6.1, with our DFT code for the band gap and the permittivities, and pydefect 0.10.1 for the correction", "known_error": "Seven anion vacancies' levels were 0.2 eV from measured ones on average."}, "notes": ["Charges from +3 to −3 were calculated, in a supercell of 48 atoms whose images lie 10.2 Å apart. There, at one mean-value k-point, away from Γ, VASP relaxed 21 defect structures with PBEsol, and then, with r²SCAN, the best at each charge that the defect held. A relaxation stops, often at its first step in the second functional, once it is predicted to gain under 4 meV more in the first or 8 meV in the second, and that gain is counted. One that runs out of steps may have up to 50 meV left. The size correction (after Kumagai and Oba) uses a static permittivity of 10.1. Of three sites it is on the one that is lowest at a charge of +3, by 0.22 and 0.23 eV in PBEsol. Its other charges were started only there, and on another site its levels may differ.", "The remaining notes are on the crystal's structure and ground state.", "The gap in r²SCAN is typically 20 to 30% too narrow, by our tests."], "structure": {"cell": {"a": 6.702, "b": 11.606, "c": 6.701, "beta": 109.48}, "sites": [["Ga", "4a", 0, 0.083, 0], ["Al", "4a", 0.0002, 0.2499, 0.5001], ["Al", "4a", 0.4996, 0.0834, 0.5], ["P", "4a", 0.3749, 0.4168, 0.1252], ["P", "4a", 0.3752, 0.2503, 0.6251], ["P", "4a", 0.3749, 0.0834, 0.125]], "relaxed_in": "r²SCAN", "starting_structure": "a calculated one from the Alexandria database"}, "values": {"host_band_gap_eV": 2.44, "stable_charges": [3, 1, -1], "further_charges_may_be_stable": true, "transition_levels": [{"charges": "+3/+1", "above_valence_band_eV": 0.46, "below_conduction_band_eV": 1.98}, {"charges": "+1/-1", "above_valence_band_eV": 1.55, "below_conduction_band_eV": 0.89}]}, "ground_state": {"method": "r²SCAN", "program": "our DFT code", "energy_above_hull_meV_per_atom": 3, "magnetic_order": "none"}, "notes_on_the_results": {"notes": ["VASP then ran DD-RSH-CAM on seven of the defect's structures and on the perfect cell, with the atoms held. Those are the states that were stable in r²SCAN or might become so, and the hybrid hasn't tested any other charge. The valence-band top is the perfect cell's highest level, moved by r²SCAN's step from its k-point to the true top, and the gap of 2.4 eV is DD-RSH-CAM's by our DFT code. DD-RSH-CAM's share of exact exchange falls from 100% at short range to 13% at long range, which is the inverse of the crystal's electronic permittivity, and is half way between at 0.4 Å.", "As the Fermi level rises through the gap, the defect's charge goes from +3 to +1, then −1. (+3/+1) lies 0.46 eV above the valence-band top and 1.98 eV below the conduction-band bottom. It takes more than one electron at once, but there the charge +2 lies 0.09 eV higher, so near that a negative U isn't shown. (+1/−1) lies 1.55 eV above the valence-band top and 0.89 eV below the conduction-band bottom. It takes more than one electron at once, but there the charge 0 lies 0.01 eV higher, so near that a negative U isn't shown.", "Counting from the valence-band top, the study from r²SCAN's energies, in HSE06's gap of 2.3 eV, has (+3/+1) at 0.38 eV; (+1/0) at 1.43 eV; (0/−1) at 1.53 eV. That puts (+3/+1) 1.91 eV, (+1/0) 0.86 eV and (0/−1) 0.76 eV below HSE06's conduction-band bottom.", "At a charge of +3, its 2 nearest Ga (at first 2.37 Å away) move about 0.55 Å outwards, and its 2 nearest Al (at first 2.37 Å away) move about 0.55 Å outwards. At a charge of +1, its 2 nearest Ga (at first 2.37 Å away) move by up to 0.4 Å outwards and 0.3 Å inwards, and its 2 nearest Al (at first 2.37 Å away) move about 0.1 Å inwards. At a charge of −1, its 2 nearest Ga (at first 2.37 Å away) move about 0.3 Å inwards, and its 2 nearest Al (at first 2.37 Å away) move about 0.3 Å inwards."]}, "run_times": {"this_property": ["Our DFT code, r²SCAN DFPT permittivity and Born charges with their ground state (12 atoms, 4×4×4 k-mesh, 6×6×6 k-mesh for the density and further k-points of its own for the field's response): 3.5 min on 4 vCPUs (Intel Xeon 6975P-C).", "Our DFT code, RPA@r²SCAN dielectric matrix at one q-point with its ground state (12 atoms, 3 k-points, 1,025 empty bands, 150 eV screening cutoff): 34 s on 16 vCPUs (AMD EPYC).", "Our DFT code, DD-RSH-CAM single point (12 atoms, 36 k-points): 63 s on 16 vCPUs (AMD EPYC).", "Our DFT code, DD-RSH-CAM's screened stand-in single point with band energies (12 atoms, 36 k-points, bands at 2 k-points): 1.9 min on 16 vCPUs (AMD EPYC).", "Our DFT code, r²SCAN single point (12 atoms, 36 k-points): 8 s on 4 vCPUs (AMD EPYC).", "Our DFT code, HSE06 single point with band energies (12 atoms, 36 k-points, bands at 2 k-points): 63 s on 16 vCPUs (AMD EPYC).", "Our DFT code, r²SCAN single point with band energies (12 atoms, 84 k-points, bands at 4 k-points): 11 s on 4 vCPUs (AMD EPYC).", "Our DFT code, r²SCAN DFPT Γ-point phonons, permittivity and Born charges with their ground state (12 atoms, 4×4×4 k-mesh, 6×6×6 k-mesh for the density and further k-points of its own for the field's response): 83 s on 16 vCPUs (AMD EPYC).", "pydefect, finite-size charge corrections, 30 runs: 2 to 3 s each on 4 vCPUs, summing to 65 s.", "Its runs, timed or not, include those on the perfect crystal, and the semilocal search for the defect's structures."]}}